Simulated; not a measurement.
{"material": "amorphous SiO₂/largely crystalline HfO₂ with an oxide layer of 75% Ta and 25% Pr", "family": "dipole layers between amorphous silica and largely crystalline hafnia", "design": {"dopant": "Pr", "codopant": "Ta", "share": 75}, "added_cations_1e14_per_cm2": {"Pr": 1.81, "Ta": 5.44}, "method": "Learned potentials made this structure. NEP89 quenched the two films, and PET-MAD relaxed them, and then, with every mass set to 25 u, melted the middle of the stack at 5000 K, held it at 3200 K for 4.5 ps, cooled it to 1400 K in 9 ps and then to 100 K, and relaxed it. r²SCAN in our DFT code at 500 eV (PAW, Γ point, dipole correction) then relaxed it for up to 12 steps, towards 0.12 eV/Å. Atoms tagged 0 stayed where the potentials put them, and those tagged 2 moved as one body. The undoped stacks' and crystalline oxides' values were calculated beforehand in our DFT code, with the same PAW files. A threshold shift is the vacuum step of a blank, which is the same stack with a layer of HfO₂, less this stack's. The learned potential is poor for open 4f shells, so it melted La in place of Pr, and only the DFT relaxation tells the two apart. There Pr is trivalent, with its 4f electrons held in the core, so their levels are left out of the gap.", "check_against_measurements": "This method missed its check: for six elements, differences between mean shifts were 0.32 V off, where 0.25 was allowed and predicting no change gives 0.44. That supports a large change's direction, and not its size. The other quantities are unchecked. No measured shift was compared for Pr.", "limits": "There is no silicon channel, gate metal or fixed charge, and the layer was put at the interface by hand. The potentials have no explicit long-range electrostatics. PET-MAD's energies favour large dipoles more than r²SCAN's do, so it probably exaggerates differences between layers. The slab's free faces can set its gap. The melt's height is fixed by an assumed volume for each oxide, which the added thickness mostly repeats.", "note": "This is one small glass. Its step scatters from glass to glass by 0.6 to 1.2 V, depending on the layer, so only the mean of many is a prediction. A state's shares are as our DFT code divides it among the atoms, and another division would give other shares.", "caution": "Some of these results are doubtful; see the notes after them.", "zero_of_the_shifts": "The blank only adds HfO₂ to HfO₂, which should shift nothing, yet its vacuum step lies 0.26 ± 0.05 V from that of the stack with no layer, for an unknown cause. So the zero of these shifts is unsure by about that much, and those from the blank were mostly more negative than the measured ones. This layer's mean shift is negative from the blank and positive from the stack with no layer, so the calculation doesn't show which way it moves a threshold.", "threshold_shift_of_all_cells_V": {"mean": -0.26, "standard_error": 0.074, "cells": 127, "mean_from_the_stack_with_no_layer": 0.009}, "r2SCAN": {"vacuum_step_hafnia_less_silica_eV": 0.626, "slab_gap_eV": 3.878, "highest_filled_state_shares": {"Si": 0.0, "O": 0.95, "Hf": 0.05, "Ta": 0.0, "Pr": 0.0}, "lowest_empty_state_shares": {"Si": 0.02, "O": 0.32, "Hf": 0.01, "Ta": 0.62, "Pr": 0.03}, "threshold_shift_V": -1.022, "largest_force_left_eV_per_angstrom": 0.034, "dopants": {"Pr": {"effective_coordination_number": 5.73, "oxygen_bond_angstrom": 2.425, "share_of_its_oxygens_on_Si": 0.55, "share_of_its_oxygens_on_Hf": 0.27}, "Ta": {"effective_coordination_number": 4.89, "oxygen_bond_angstrom": 1.933, "share_of_its_oxygens_on_Si": 0.3, "share_of_its_oxygens_on_Hf": 0.52}}, "Si_O_Si_bridges": 41, "oxygens_on_one_Si": 14, "O_O_bonds": 0}, "structure_from_the_learned_potentials": {"cell_angstrom": [10.5, 10.5, 31.0], "elements": "Si O O Si Si Si Si O O Si Si O Si O O O O O O Si O O Si O O O O Si O Si O Si O O O O O O Si O O O Si O Si O Si Si O Si O Si Si O O Si O O O O O O O Si O Si O O O O O O O O O O Hf O O O O O O Hf Hf O Hf Hf Hf Hf O Hf O O Hf Hf Hf O O O O O O Hf Hf O O O O O O O Hf O O Hf O O O O O Hf O Hf O O O O O O O Hf O Hf O Hf Hf O O O Hf O Hf Hf Ta O O O Pr O O O Ta O Ta O O Ta Ta O O Ta Pr O O O O O O O", "tags": "11100111110010101000110110011010100010101011100001110010100110110111010111121121121111111211121121112122112111212211122121112212122112112111221111111111111111111111111111", "positions_angstrom": [[9.141, 10.473, 14.0], [4.19, 4.641, 10.907], [2.893, 7.067, 15.691], [3.596, 3.694, 6.802], [5.059, 10.08, 8.622], [6.904, 2.59, 17.116], [3.244, 5.455, 11.974], [9.734, 10.038, 12.534], [8.627, 1.507, 13.886], [1.791, 7.792, 12.651], [6.963, 6.134, 8.389], [6.933, 4.547, 8.68], [10.149, 9.366, 11.107], [4.485, 0.013, 5.412], [1.85, 4.109, 15.487], [4.47, 0.942, 7.926], [10.164, 10.376, 15.248], [0.477, 1.61, 8.069], [4.698, 9.013, 7.474], [1.615, 8.083, 7.261], [3.389, 2.043, 16.707], [10.344, 5.818, 9.525], [4.222, 6.594, 6.755], [10.088, 4.053, 11.491], [7.683, 3.494, 11.052], [10.227, 4.294, 7.411], [6.672, 10.283, 8.788], [7.581, 8.054, 13.615], [4.427, 0.944, 12.353], [5.058, 1.201, 6.408], [8.3, 6.049, 11.376], [3.952, 9.093, 6.01], [10.26, 0.018, 9.962], [4.401, 7.62, 5.474], [2.312, 8.982, 6.052], [0.42, 6.954, 7.188], [9.763, 5.534, 15.421], [8.428, 6.353, 7.687], [4.235, 3.354, 9.876], [5.656, 6.439, 7.497], [0.869, 8.327, 11.43], [4.059, 3.789, 8.35], [3.62, 0.701, 10.935], [3.261, 2.124, 10.27], [7.12, 3.21, 9.571], [4.502, 2.638, 5.958], [7.608, 0.792, 7.89], [0.862, 3.185, 7.886], [8.03, 2.126, 8.761], [7.797, 7.49, 10.861], [2.135, 9.01, 13.67], [0.641, 4.709, 10.411], [9.959, 5.845, 7.927], [2.048, 3.235, 6.786], [9.024, 8.41, 10.423], [10.395, 0.1, 8.323], [6.81, 7.161, 9.633], [1.39, 3.783, 9.313], [3.802, 5.15, 6.154], [4.339, 10.038, 10.052], [9.124, 7.577, 13.763], [8.996, 0.065, 7.46], [0.989, 6.696, 13.605], [10.277, 6.91, 14.678], [0.916, 9.347, 8.062], [8.568, 4.559, 11.86], [5.677, 2.61, 9.943], [7.084, 8.276, 12.08], [6.688, 1.162, 6.573], [1.754, 5.159, 11.444], [2.917, 7.122, 7.67], [5.973, 3.787, 13.832], [1.645, 1.607, 13.864], [1.34, 1.497, 18.422], [1.154, 8.634, 21.16], [6.748, 0.308, 25.588], [5.098, 6.839, 21.068], [0.33, 6.232, 20.6], [8.678, 6.084, 23.948], [8.584, 5.018, 21.322], [5.699, 3.417, 17.759], [9.942, 4.044, 23.207], [7.903, 2.29, 18.345], [1.655, 5.327, 19.473], [10.124, 8.073, 19.845], [2.226, 9.893, 16.54], [4.734, 4.493, 18.99], [2.808, 8.887, 20.096], [0.149, 2.457, 22.164], [5.276, 5.884, 24.458], [9.162, 7.672, 21.79], [5.615, 2.329, 22.54], [0.141, 7.815, 15.961], [3.589, 9.476, 24.416], [5.767, 10.056, 20.82], [10.282, 5.977, 22.574], [7.615, 7.662, 23.242], [3.773, 10.4, 21.458], [6.6, 1.419, 20.648], [5.705, 6.278, 19.091], [6.66, 4.886, 25.432], [3.184, 4.947, 17.421], [0.38, 7.585, 23.712], [5.508, 9.927, 24.398], [2.724, 1.555, 20.013], [6.472, 8.415, 21.696], [7.422, 2.751, 23.499], [6.133, 6.163, 22.66], [3.927, 2.499, 21.412], [3.531, 7.732, 21.949], [2.0, 2.547, 23.333], [9.378, 0.076, 17.891], [2.752, 0.619, 23.161], [6.074, 7.955, 24.568], [1.336, 3.747, 20.995], [6.475, 7.919, 18.107], [3.632, 5.297, 20.664], [6.394, 0.34, 22.781], [4.634, 4.171, 23.435], [8.512, 7.667, 18.655], [3.522, 6.616, 24.96], [2.881, 4.126, 22.41], [7.361, 6.619, 16.655], [8.351, 0.675, 19.536], [8.557, 9.342, 23.86], [9.901, 0.876, 23.303], [9.171, 2.352, 20.682], [8.913, 2.471, 25.538], [9.415, 9.929, 20.69], [1.849, 5.71, 22.926], [4.469, 1.362, 23.985], [9.14, 6.079, 17.394], [4.852, 8.472, 19.807], [8.19, 1.0, 24.419], [6.924, 9.79, 19.127], [10.215, 9.383, 22.623], [8.315, 4.127, 24.633], [0.411, 6.754, 18.225], [1.412, 0.956, 21.376], [2.993, 3.32, 19.056], [2.472, 7.743, 23.716], [1.467, 9.674, 23.464], [4.272, 0.193, 16.818], [1.78, 7.925, 17.174], [7.962, 3.838, 20.15], [2.284, 0.106, 11.59], [6.702, 6.801, 14.104], [8.419, 4.494, 13.45], [6.214, 1.512, 13.96], [1.032, 9.264, 18.639], [2.712, 7.223, 18.933], [4.239, 0.253, 14.767], [0.474, 0.335, 17.027], [8.379, 4.796, 18.624], [2.791, 0.279, 13.483], [6.194, 1.294, 16.397], [7.639, 3.57, 15.994], [1.949, 3.135, 17.257], [3.366, 5.332, 15.424], [3.484, 5.004, 13.506], [3.164, 7.098, 12.068], [6.86, 5.007, 14.855], [10.381, 3.206, 14.321], [3.65, 0.117, 18.923], [5.24, 8.949, 16.983], [7.688, 9.6, 14.216], [0.412, 2.148, 16.326], [5.202, 5.27, 15.768], [0.627, 4.24, 18.175], [6.094, 3.99, 20.543]]}, "structure_after_r2SCAN": {"cell_angstrom": [10.5, 10.5, 31.0], "elements": "Si O O Si Si Si Si O O Si Si O Si O O O O O O Si O O Si O O O O Si O Si O Si O O O O O O Si O O O Si O Si O Si Si O Si O Si Si O O Si O O O O O O O Si O Si O O O O O O O O O O Hf O O O O O O Hf Hf O Hf Hf Hf Hf O Hf O O Hf Hf Hf O O O O O O Hf Hf O O O O O O O Hf O O Hf O O O O O Hf O Hf O O O O O O O Hf O Hf O Hf Hf O O O Hf O Hf Hf Ta O O O Pr O O O Ta O Ta O O Ta Ta O O Ta Pr O O O O O O O", "tags": "11100111110010101000110110011010100010101011100001110010100110110111010111121121121111111211121121112122112111212211122121112212122112112111221111111111111111111111111111", "positions_angstrom": [[9.138, 10.341, 14.003], [4.207, 4.634, 10.885], [2.904, 6.915, 15.674], [3.596, 3.694, 6.802], [5.059, 10.08, 8.622], [6.929, 2.422, 17.08], [3.258, 5.433, 11.964], [9.711, 9.933, 12.523], [8.618, 1.372, 13.899], [1.778, 7.731, 12.638], [6.963, 6.134, 8.389], [6.933, 4.547, 8.68], [10.149, 9.304, 11.09], [4.485, 0.013, 5.412], [1.84, 3.957, 15.452], [4.47, 0.942, 7.926], [10.18, 10.216, 15.219], [0.477, 1.61, 8.069], [4.698, 9.013, 7.474], [1.615, 8.083, 7.261], [3.404, 1.882, 16.668], [10.341, 5.812, 9.52], [4.222, 6.594, 6.755], [10.117, 4.023, 11.481], [7.706, 3.465, 11.035], [10.227, 4.294, 7.411], [6.672, 10.283, 8.788], [7.572, 7.918, 13.639], [4.42, 0.902, 12.36], [5.058, 1.201, 6.408], [8.319, 5.994, 11.371], [3.952, 9.093, 6.01], [10.249, -0.02, 9.958], [4.401, 7.62, 5.474], [2.312, 8.982, 6.052], [0.42, 6.954, 7.188], [9.821, 5.391, 15.406], [8.428, 6.353, 7.687], [4.239, 3.339, 9.876], [5.656, 6.439, 7.497], [0.874, 8.261, 11.392], [4.059, 3.789, 8.35], [3.614, 0.68, 10.948], [3.268, 2.112, 10.285], [7.122, 3.209, 9.567], [4.502, 2.638, 5.958], [7.608, 0.792, 7.89], [0.862, 3.185, 7.886], [8.03, 2.126, 8.761], [7.803, 7.433, 10.874], [2.085, 8.955, 13.652], [0.644, 4.707, 10.408], [9.959, 5.845, 7.927], [2.048, 3.235, 6.786], [9.012, 8.361, 10.404], [10.395, 0.1, 8.323], [6.8, 7.13, 9.649], [1.39, 3.783, 9.313], [3.802, 5.15, 6.154], [4.338, 10.031, 10.047], [9.113, 7.447, 13.782], [8.996, 0.065, 7.46], [0.982, 6.622, 13.574], [10.287, 6.79, 14.677], [0.916, 9.347, 8.062], [8.596, 4.507, 11.862], [5.681, 2.596, 9.918], [7.084, 8.187, 12.103], [6.688, 1.162, 6.573], [1.773, 5.181, 11.4], [2.917, 7.122, 7.67], [5.998, 3.605, 13.782], [1.623, 1.543, 13.865], [1.354, 1.314, 18.391], [1.162, 8.428, 21.129], [6.754, 0.118, 25.558], [5.106, 6.662, 21.042], [0.328, 6.03, 20.583], [8.684, 5.894, 23.918], [8.57, 4.786, 21.299], [5.735, 3.23, 17.762], [9.948, 3.854, 23.176], [7.948, 2.074, 18.274], [1.658, 5.137, 19.469], [10.124, 7.872, 19.832], [2.244, 9.714, 16.522], [4.745, 4.313, 18.97], [2.814, 8.713, 20.08], [0.15, 2.266, 22.143], [5.282, 5.695, 24.427], [9.161, 7.478, 21.757], [5.618, 2.166, 22.529], [0.151, 7.689, 15.961], [3.594, 9.286, 24.386], [5.784, 9.895, 20.803], [10.287, 5.788, 22.56], [7.621, 7.473, 23.211], [3.776, 10.196, 21.425], [6.644, 1.263, 20.625], [5.698, 6.102, 19.052], [6.666, 4.696, 25.401], [3.19, 4.773, 17.384], [0.386, 7.395, 23.681], [5.514, 9.737, 24.367], [2.72, 1.389, 19.989], [6.466, 8.231, 21.669], [7.428, 2.561, 23.468], [6.124, 5.977, 22.627], [3.934, 2.293, 21.393], [3.544, 7.543, 21.921], [2.006, 2.358, 23.302], [9.405, -0.169, 17.871], [2.758, 0.429, 23.13], [6.08, 7.765, 24.538], [1.36, 3.535, 20.96], [6.471, 7.764, 18.113], [3.638, 5.104, 20.649], [6.4, 0.15, 22.75], [4.64, 3.981, 23.404], [8.503, 7.47, 18.65], [3.528, 6.426, 24.929], [2.887, 3.938, 22.387], [7.358, 6.458, 16.634], [8.39, 0.486, 19.505], [8.563, 9.152, 23.829], [9.907, 0.686, 23.273], [9.196, 2.154, 20.644], [8.919, 2.282, 25.507], [9.437, 9.735, 20.659], [1.855, 5.52, 22.895], [4.474, 1.172, 23.954], [9.116, 5.905, 17.388], [4.866, 8.306, 19.774], [8.196, 0.81, 24.388], [6.945, 9.616, 19.124], [10.223, 9.198, 22.601], [8.32, 3.937, 24.602], [0.407, 6.568, 18.207], [1.419, 0.764, 21.347], [3.014, 3.137, 19.018], [2.478, 7.553, 23.685], [1.473, 9.484, 23.434], [4.252, 0.015, 16.79], [1.784, 7.732, 17.178], [7.946, 3.618, 20.12], [2.275, 0.071, 11.578], [6.682, 6.657, 14.089], [8.44, 4.401, 13.444], [6.21, 1.317, 13.968], [1.061, 9.083, 18.611], [2.717, 7.034, 18.924], [4.242, 0.102, 14.734], [0.493, 0.144, 17.018], [8.372, 4.606, 18.607], [2.764, 0.214, 13.484], [6.209, 1.147, 16.338], [7.658, 3.435, 15.971], [1.957, 2.962, 17.221], [3.351, 5.176, 15.408], [3.483, 4.916, 13.47], [3.181, 7.072, 12.078], [6.84, 4.842, 14.823], [10.314, 3.075, 14.391], [3.662, -0.041, 18.888], [5.275, 8.81, 16.956], [7.685, 9.472, 14.233], [0.4, 1.973, 16.328], [5.197, 5.055, 15.743], [0.649, 4.051, 18.162], [6.08, 3.816, 20.527]]}, "notes_on_the_results": {"known_limit": "Where our DFT code holds a lanthanide's 4f shell in the core, it uses pslibrary's PAW files with an added f projector. That projector was set by agreement with VASP, so a repeat in VASP isn't wholly independent. "}, "run_times": ["melt and quench of 2 cells with the learned potential PET-MAD, 64 runs (170 atoms): 3,091 to 5,997 s each on 4 vCPUs (AMD EPYC, Intel Xeon).", "r²SCAN relaxation in our DFT code, 128 runs (170 atoms): 136 to 836 s each on 16 vCPUs (AMD EPYC, Intel Xeon).", "HSE06 single point in our DFT code, 4 runs (170 atoms): 491 to 578 s each on 16 vCPUs (AMD EPYC)."]}